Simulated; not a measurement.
{"formula": "UAs2", "space_group": "P4/nmm", "property": "relaxed structure and ground state", "method": {"name": "vdW-DF2", "program": "VASP 6.6.1", "in_general": "The crystal is relaxed with density functional theory in VASP, a plane-wave PAW code, using vdW-DF2, a nonlocal van der Waals functional, with spin. DFT starts from a learned potential's guess (PET-MAD or PET-OMat) where that lies near the starting structure, and from the starting structure too where the guess goes far. A few collinear magnetic orders are tried wherever a moment survives, and the relaxation keeps the starting symmetry unless such an order lowers it. All this is at 0 K, for perfectly ordered crystals, without zero-point energy, spin–orbit coupling or a Hubbard U. VASP gives the energies, forces and stresses, and our own optimiser moves the atoms and the cell, with the stress corrected for the finite cutoff.", "caveats": ["The moments on uranium are the spins alone, without the orbital moment, which opposes the spin and is usually as large or larger. The real moments on uranium, and their order, may be quite different, and in many such metals they vanish.", "Spin–orbit coupling, which is left out, splits the 5f bands of uranium, and DFT can miss strong correlation in them, so the real states at the Fermi level may be quite different.", "A partly filled f shell can have several states, which VASP didn't search, so this one may not be the lowest. We haven't tested this functional against measurements on such crystals."]}, "notes": ["The moments on uranium are the spins alone, without the orbital moment, which opposes the spin and is usually as large or larger. The real moments on uranium, and their order, may be quite different, and in many such metals they vanish.", "Uranium has no stable isotope, so this crystal is radioactive.", "A partly filled f shell can have several states, which VASP didn't search, so this one may not be the lowest. We haven't tested this functional against measurements on such crystals."], "caution": "Some of these results are doubtful; see the notes after them.", "values": {"volume_Å3_per_atom": 24.66, "density_g_per_cm3": 8.71, "formation_energy_eV_per_atom": -0.777, "band_gap_eV": 0.0, "magnetic_order": "antiferromagnetic", "net_spin_moment_μB_per_formula_unit": 0.0, "largest_atomic_spin_moment_μB": 2.02}, "structure": {"origin_choice": 2, "cell": {"a": 4.141, "c": 8.628}, "sites": [["U", "2c", 0.25, 0.25, 0.2829], ["As", "2a", 0.75, 0.25, 0], ["As", "2c", 0.25, 0.25, 0.6373]], "relaxed_in": "vdW-DF2", "starting_structure": "a measured one from the Crystallography Open Database", "before_relaxation": {"space_group": "P4/nmm", "origin_choice": 2, "cell": {"a": 3.954, "c": 8.116}, "sites": [["U", "2c", 0.25, 0.25, 0.2827], ["As", "2a", 0.75, 0.25, 0], ["As", "2c", 0.25, 0.25, 0.641]]}}, "measured": ["Measured at an unlisted temperature: a = 3.954 Å and c = 8.116 Å (Journal de Physique (Paris) 26, 561, 1965; COD 1541347). The relaxed volume is 16.6% larger. In the measured cell, the relaxed fractional coordinates put every atom within 0.03 Å of its measured place."], "notes_on_the_results": {"notes": ["Relaxed UAs₂: space group P4/nmm, 6 atoms in the primitive cell, 24.66 Å³ per atom, 8.71 g/cm³", "Neighbours: U has 9 As (4 at 3.01, 1 at 3.06 and 4 at 3.20 Å). As1 has 4 As at 2.93 Å and 4 U at 3.20 Å. As2 has 5 U (4 at 3.01 and 1 at 3.06 Å).", "Formation energy: −0.777 eV per atom, from α-U (space group Cmcm) and grey As (space group R-3m).", "Magnetism: antiferromagnetic, with no net moment. Spins are opposed in half of the U–U pairs at 4.14 Å and in half at 4.76 Å. The spins form (100) layers 2.1 Å apart, two up and two down. The moments within atomic spheres, whose radii are about 0.4 of each atom's shortest bond and so grow with it, are U ±2.02, As1 ±0.03 μB.", "This is the lowest state found from seven collinear starts. On the structure to which parallel spins first relaxed, rougher runs with fewer k-points give the states these energies in meV per U, by the share of U–U pairs that are opposed: this order (half at 4.12 Å, half at 4.76 Å and half at 5.71 Å), −51; none at 4.12 Å, all at 4.76 Å and none at 5.71 Å, −10.4; none at 4.12 Å, all at 4.76 Å and all at 5.71 Å, −6.8; none at 4.12 Å, none at 4.76 Å and all at 5.71 Å, −0.9; parallel, 0; all at 4.12 Å, half at 4.76 Å and half at 5.71 Å, +12.3. With each relaxed and with the full k-points, this state lies 41 meV per U below parallel spins. The list leaves out the state without moments, which lies at +403.", "The fillings of the 5f orbitals in these states weren't compared, so some of the difference between them may not be a coupling of the spins. A test from parallel spins can end in the filling that they have here, and so can't rule that out.", "Parallel spins gain 17.3 meV per U by a distortion that changes the crystal's symmetry, to which an opposed order led, and the comparison allows for that. Much of that gain may come from another filling of the f orbitals, and not from the atoms' moves.", "This order strains the crystal by up to 1.4% and shifts atoms by up to 0.04 Å, which is averaged out in the structure above.", "Band gap (vdW-DF2): none, so it is a metal. The density of states at the Fermi level, averaged over about 0.1 eV, is 0.71 per eV per atom. Spin–orbit coupling, which is left out, splits the 5f bands of uranium, and DFT can miss strong correlation in them, so the real states at the Fermi level may be quite different."]}, "run_times": {"this_calculation": ["VASP, vdW-DF2 single point, 14 runs: from 46 s (6 atoms, 192 k-points, light settings) to 23 min (12 atoms, 96 k-points, spin-polarised, light settings) on 16 vCPUs, summing to 92 min.", "The learned potential PET-OMat, finite-difference Hessian to precondition DFT's relaxation, 4 runs: from 8 s (6 atoms) to 11 s (12 atoms) on 4 vCPUs (AMD EPYC), summing to 38 s.", "VASP, vdW-DF2 relaxation, 4 runs (spin-polarised): from 7.0 min (6 atoms, 144 k-points, 4 steps) to 72 min (12 atoms, 168 k-points, 6 steps) on 16 vCPUs, summing to 3.3 h.", "VASP, vdW-DF2 single point with band energies (12 atoms, 168 k-points, bands at 146 k-points, spin-polarised): 32 min on 16 vCPUs (Intel Xeon).", "Together these used 85 vCPU-hours."]}}